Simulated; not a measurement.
{"formula": "CuCl2·2H2O", "space_group": "Pmna", "property": "Bader charges", "method": {"name": "r²SCAN+U+rVV10 (U = 3 eV on Cu), with Bader's analysis of the density", "program": "our DFT code", "known_error": "In our tests on over 100 crystals, our DFT code's and VASP's mean charges of an element differed by 0.01 e in the median, and by about 0.3 e at most, in perchlorates, where our DFT code's match a calculation with all the electrons."}, "notes": ["A Bader charge is not an oxidation state: in a salt it's usually smaller, and in an alloy it also counts how the atoms share the space.", "Our own script averages the atoms' charges, and gives any maximum of the density on a bond between two like atoms of a non-metal or metalloid to those atoms.", "The remaining notes are on the crystal's structure and ground state.", "In our tests on ten oxides and oxychlorides of divalent Cu, the gap in r²SCAN with a U missed measured ones by 0.4 eV on average, and was from 1.0 too narrow to 0.4 too wide.", "r²SCAN+U+rVV10 can choose the wrong magnetic order, or give one to a crystal that really has none."], "structure": {"cell": {"a": 7.986, "b": 3.686, "c": 7.234}, "sites": [["Cu", "2a", 0, 0, 0], ["O", "4e", 0.2415, 0, 0], ["H", "8i", 0.1879, 0.1402, 0.4159], ["Cl", "4h", 0, 0.3939, 0.2456]], "relaxed_in": "r²SCAN+U+rVV10 (U = 3 eV on Cu)", "starting_structure": "a measured one from the Crystallography Open Database"}, "values": {"mean_charges_e": {"Cu": 1.2, "O": -1.23, "H": 0.63, "Cl": -0.64}, "mean_basin_volumes_Å3": {"Cu": 10.3, "O": 16.4, "H": 1.9, "Cl": 27.9}}, "ground_state": {"method": "r²SCAN+U+rVV10", "program": "our DFT code", "energy_above_hull_meV_per_atom": 0, "magnetic_order": "antiferromagnetic"}, "notes_on_the_results": {"notes": ["The remaining notes are on the crystal's structure and ground state.", "Its volume ends 5% smaller than in the measured structure from which it began. The calculation leaves out thermal and zero-point expansion."]}, "run_times": {"this_property": ["Our DFT code, r²SCAN+U+rVV10 single point with Bader charges (36 atoms, 96 k-points, spin-polarised): 37 s on 16 vCPUs (AMD EPYC)."]}}